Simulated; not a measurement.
{"formula": "BaSr4Pd", "space_group": "C2/m", "property": "orbital make-up of the electronic states", "method": {"name": "r²SCAN, with Löwdin's projections of the states", "program": "our DFT code", "known_error": "In our tests on 61 crystals, our DFT code and VASP agreed within 0.05 eV on a centre and 1 point on a share nine times in ten, but another choice of orbitals often changes a share by 10 to 60% of itself, and typically moves a centre by 0.1 eV, or by 0.3 for an early metal's d and 0.7 for a metal's p."}, "notes": ["Our DFT code projects the states on free atoms' orbitals, made orthogonal by Löwdin's method, and our own script averages over energy, so counts and shares are approximate.", "A shell's centre is the mean energy of the middle 80% of its filled states, over all its element's atoms, and its marks are the means around their 10% and 90% points. Its count includes its share of the bonds, so a formally empty shell has one too.", "Energies are from the Fermi level, and states are counted down to −12 eV, or −17 for Ba 5p. A shell may have gaps between its marks, so its centre is a mean and needn't be a level. Weight in a distant band can pull a mark far out, and the centre too.", "Densities of states are of both spins, and are converged to about 5%, except beside narrow peaks and in dips. Those at the Fermi level are averaged over about 0.1 eV, so beside a steep edge they take in its tail.", "The rest of the states lies in shells that aren't named, such as most elements' outer s, or in no orbital, as between the atoms. Most metals' empty p shells aren't projected on, so their neighbours' counts and shares take in part of that weight.", "The empty d shells of Ba and Sr are projected on for the shares, and not for the counts.", "The d shells of Ba and Sr are wide enough to take in part of the neighbours' states, so their weight at the Fermi level can be too high.", "These states are calculated without spin–orbit coupling, which would split Ba 5p.", "The remaining notes are on the crystal's structure and ground state.", "r²SCAN can give a metal moments that are too large, or that the real one lacks, and can choose the wrong order."], "caution": "The crystal's structure or ground state is in some doubt; see the notes after the results.", "values": {"filled_shells": {"Ba 5p": {"electrons_per_atom": 6.0, "centre_eV": -14.7, "lower_mark_eV": -14.7, "upper_mark_eV": -14.7}, "Pd 4d": {"electrons_per_atom": 9.7, "centre_eV": -2.77, "lower_mark_eV": -3.3, "upper_mark_eV": -2.2}}, "states_at_the_fermi_level_per_eV_per_atom": 0.67, "mean_states_per_eV_per_atom_in_ranges_from_the_fermi_level": {"−1.5 to 0 eV": 0.74, "−0.3 to 0 eV": 0.8, "0 to 0.3 eV": 0.78, "0 to 1.5 eV": 1.32}, "shares_at_the_fermi_level_percent": {"Sr 4d": 52, "Ba 5d": 23, "Pd 4d": 2, "the rest": 23}, "states_at_the_fermi_level_per_eV_per_atom_of_its_element": {"Ba 5d": 0.91, "Sr 4d": 0.52, "Pd 4d": 0.071}}, "structure": {"cell": {"a": 20.28, "b": 8.363, "c": 7.25, "beta": 106.86}, "sites": [["Ba", "4i", 0.1992, 0, 0.1811], ["Sr", "4g", 0, 0.257, 0], ["Sr", "4i", 0.3243, 0, 0.7863], ["Sr", "8j", 0.1041, 0.2563, 0.6152], ["Pd", "4i", 0.4797, 0, 0.6695]], "relaxed_in": "r²SCAN", "starting_structure": "a calculated one from the Alexandria database"}, "ground_state": {"method": "r²SCAN", "program": "our DFT code", "energy_above_hull_meV_per_atom": 47, "magnetic_order": "ferromagnetic", "kind_of_order_is_decided_in_this_method": false}, "notes_on_the_results": {"notes": ["Within 1.5 eV of the Fermi level the density of states, per eV and atom and averaged over about 0.1 eV, is highest (1.89) at +1.15 eV. Within 1.5 eV of the Fermi level it is lowest (0.50) at the lower end of that range.", "The remaining notes are on the crystal's structure and ground state.", "Another structure of this formula, one from Alexandria in space group C2/c, lies 36 meV per atom below the crystal.", "The magnetic order is undecided, since no order with opposed spins was tried."]}, "run_times": {"this_property": ["Our DFT code, r²SCAN single point with density of states, 2 runs (12 atoms, 5×5×5 k-mesh, 810-point k-mesh for the density of states, spin-polarised): 12 to 20 min each on 16 vCPUs.", "Our DFT code, r²SCAN single point with density of states, 2 runs (12 atoms, 392 k-points, 810-point k-mesh for the density of states, spin-polarised): 43 to 56 min each on 32 vCPUs (Intel Xeon).", "Our DFT code, r²SCAN single point with density of states, with its SCF unconverged, 2 runs (12 atoms, 392 k-points, 810-point k-mesh for the density of states, spin-polarised): 6.5 to 8.2 min each on 16 vCPUs (AMD EPYC).", "Together these used 65 vCPU-hours.", "Of these, the runs added for the analysis of the shells (methods run: r²SCAN) used 35 vCPU-hours.", "Of these, the runs added for the analysis of the Fermi level (methods run: r²SCAN) used 30 vCPU-hours.", "A calculation may also rest on runs that weren't added for it."]}}